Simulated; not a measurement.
{"formula": "CaFe2Si2B", "space_group": "P4/mmm", "property": "altermagnetism and spin splitting", "method": {"name": "r²SCAN", "program": "dft", "known_error": "Its classing of a given order agreed with a second analysis for all 137 antiferromagnets in our tests, so it is as sure as the calculated order and structure."}, "notes": ["The remaining notes are on the crystal's structure and ground state.", "r²SCAN puts the magnetic metals Cr, Fe and Co too low in energy beside many of their compounds, so one that has been made can seem unstable, most of all where that element is among its competing phases.", "r²SCAN can give a metal moments that are too large, or that the real one lacks, and can choose the wrong order."], "values": {"is_altermagnet": false, "largest_spin_moment_within_a_sphere_μB": 1.76}, "structure": {"cell": {"a": 3.973, "c": 5.231}, "sites": [["Ca", "1a", 0, 0, 0], ["Fe", "2e", 0, 0.5, 0.5], ["Si", "2h", 0.5, 0.5, 0.2397], ["B", "1b", 0, 0, 0.5]], "relaxed_in": "r²SCAN", "starting_structure": "a calculated one from the Alexandria database"}, "ground_state": {"method": "r²SCAN", "program": "dft", "energy_above_hull_meV_per_atom": 100, "magnetic_order": "antiferromagnetic"}, "notes_on_the_results": {"notes": ["In the calculated order, spins are parallel out to 3.97 Å, and opposed in all of the Fe–Fe pairs at 5.23 Å and in none at 5.62 Å. The real crystal's pattern can be another.", "It isn't an altermagnet, since a translation takes one spin's atoms to the other's, which makes the two spins' bands the same at every k-point. None of the orders that were searched is one."]}}